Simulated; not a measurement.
{"formula": "Y3Pt7Si4", "space_group": "C2/m", "property": "orbital make-up of the electronic states", "method": {"name": "r²SCAN, with Löwdin's projections of the states", "program": "our DFT code", "known_error": "In our tests on 61 crystals, our DFT code and VASP agreed within 0.05 eV on a centre and 1 point on a share nine times in ten, but another choice of orbitals often changes a share by 10 to 60% of itself, and typically moves a centre by 0.1 eV, or by 0.3 for an early metal's d and 0.7 for a metal's p."}, "notes": ["Our DFT code projects the states on free atoms' orbitals, made orthogonal by Löwdin's method, and our own script averages over energy, so counts and shares are approximate.", "A shell's centre is the mean energy of the middle 80% of its filled states, over all its element's atoms, and its marks are the means around their 10% and 90% points. Its count includes its share of the bonds, so a formally empty shell has one too.", "Energies are from the Fermi level, and states are counted down to −12 eV, or −17 for Y 4d and Si 3p. A shell may have gaps between its marks, so its centre is a mean and needn't be a level. Weight in a distant band can pull a mark far out, and the centre too.", "Densities of states are of both spins, and are converged to about 5%, except beside narrow peaks and in dips. Those at the Fermi level are averaged over about 0.1 eV, so beside a steep edge they take in its tail.", "The rest of the states lies in shells that aren't named, such as most elements' outer s, or in no orbital, as between the atoms. Most metals' empty p shells aren't projected on, so their neighbours' counts and shares take in part of that weight.", "The d shell of Y is wide enough to take in part of the neighbours' states, so its weight in the filled states and at the Fermi level can be too high.", "These states are calculated without spin–orbit coupling, which would split Pt 5d."], "structure": {"cell": {"a": 15.415, "b": 4.015, "c": 9.403, "beta": 125.14}, "sites": [["Y", "2a", 0, 0, 0], ["Y", "4i", 0.3285, 0, 0.3314], ["Pt", "2c", 0, 0, 0.5], ["Pt", "4i", 0.1693, 0, 0.4179], ["Pt", "4i", 0.3044, 0, 0.9557], ["Pt", "4i", 0.4921, 0, 0.7348], ["Si", "4i", 0.1108, 0, 0.8251], ["Si", "4i", 0.3315, 0, 0.7271]], "relaxed_in": "r²SCAN", "starting_structure": "a calculated one from the Alexandria database"}, "values": {"filled_shells": {"Y 4d": {"electrons_per_atom": 2.2, "centre_eV": -3.37, "lower_mark_eV": -8.0, "upper_mark_eV": -0.5}, "Pt 5d": {"electrons_per_atom": 9.0, "centre_eV": -4.08, "lower_mark_eV": -6.2, "upper_mark_eV": -2.0}, "Si 3p": {"electrons_per_atom": 2.9, "centre_eV": -4.36, "lower_mark_eV": -7.0, "upper_mark_eV": -0.7}}, "states_at_the_fermi_level_per_eV_per_atom": 0.33, "mean_states_per_eV_per_atom_in_ranges_from_the_fermi_level": {"−1.5 to 0 eV": 0.39, "−0.3 to 0 eV": 0.4, "0 to 0.3 eV": 0.3, "0 to 1.5 eV": 0.4}, "shares_at_the_fermi_level_percent": {"Pt 5d": 34, "Y 4d": 26, "Si 3p": 24, "the rest": 16}, "states_at_the_fermi_level_per_eV_per_atom_of_its_element": {"Y 4d": 0.4, "Pt 5d": 0.22, "Si 3p": 0.27}}, "ground_state": {"method": "r²SCAN", "program": "our DFT code", "energy_above_hull_meV_per_atom": 14, "magnetic_order": "none"}, "notes_on_the_results": {"notes": ["Within 1.5 eV of the Fermi level the density of states, per eV and atom and averaged over about 0.1 eV, is highest (0.59) at +0.95 eV. It stays above half of that from −1.23 to +1.18 eV. Within 1.5 eV of the Fermi level it is lowest (0.25) at −1.35 eV."]}, "run_times": {"this_property": ["Our DFT code, r²SCAN single point with density of states (14 atoms, 10×10×10 k-mesh, 18×18×18 k-mesh for the density of states): 3.4 min on 16 vCPUs (AMD EPYC)."]}}